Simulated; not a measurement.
{"formula": "Li2LaTa2O7", "space_group": "I4/mmm", "property": "surface energy and work function", "of": {"face": "(1 0 3)", "terminations": ["O, with O at 0.68 Å and Li at 0.83 Å beneath it as cut", "O, with Li at 0.15 Å, O at 0.30 Å and TaO at 0.47 Å beneath it as cut"]}, "method": {"name": "r²SCAN on a slab", "program": "dft", "known_error": "In our r²SCAN tests, work functions were 0.2 eV too low on average and up to 0.7 (37 faces of 16 crystals), and five elements' mean surface energies within 21% of measurement; compounds' are untested."}, "notes": ["The surface stress is rough: in our test on one face of a metal, it went from 0.8 to 1.9 N/m with the mesh and the thickness.", "The slab's two sides differ, so its energy and stress are their means, and any pair of numbers is in the order of the terminations.", "The slab is bare and stoichiometric. A learned potential (PET-OMat) chose its cut and starting positions, from which r²SCAN relaxed it, with its middle held. A reconstruction may have been missed, and no other thickness was tried.", "The values leave out spin–orbit coupling."], "values": {"mean_surface_energy_J_per_m2": 0.98, "work_function_eV": [2.64, 2.63], "mean_tensile_surface_stress_averaged_over_directions_N_per_m": 0.8, "outer_atoms_move_out_from_slab_middle_A": [{"O": 0.03}, {"O": -0.16}]}, "structure": {"cell": {"a": 3.97, "c": 18.243}, "sites": [["Li", "4d", 0, 0.5, 0.25], ["La", "2a", 0, 0, 0], ["Ta", "4e", 0, 0, 0.3854], ["O", "2b", 0, 0, 0.5], ["O", "4e", 0, 0, 0.2824], ["O", "8g", 0, 0.5, 0.0985]], "relaxed_in": "r²SCAN", "starting_structure": "a calculated one from the Materials Project", "slab": {"atoms": 48, "thickness_A": 13.3, "surface_cell": {"a": 3.97, "b": 11.07, "gamma": 100.3}}}, "ground_state": {"method": "r²SCAN", "program": "dft", "energy_above_hull_meV_per_atom": 53, "magnetic_order": "none"}, "notes_on_the_results": {"notes": ["The cut breaks 9.2 La–O (2.68 to 2.81 Å), 6.9 Ta–O (2.01 to 2.09 Å) and 4.6 Li–O (2.07 Å) bonds per nm², besides 4.6 Li–O (2.76 Å) contacts, for the two new faces together.", "Another cut of this face gives 0.98 J/m².", "The remaining notes are on the crystal's structure and ground state.", "The ground state's Fermi level lies about 1.4 eV above a gap of about 3.1 eV, with 1 electron between them for every 12 atoms."]}, "run_times": {"this_property": ["The learned potential PET-OMat, first guess at the structure, which DFT may not use (12 atoms): 9 s on 4 vCPUs (Intel Xeon).", "The learned potential PET-OMat, screening and relaxations of candidate slabs, 3 runs (at most 112 atoms): from 2.0 min (1 face) to 10 min (13 faces) on 16 vCPUs, summing to 17 min.", "r²SCAN relaxation in a fixed cell (48 atoms, 40 k-points, cell with vacuum, 11 steps): 9 s on one H100 GPU.", "r²SCAN relaxation in a fixed cell (48 atoms, 49 k-points, cell with vacuum, 10 steps): 89 s on 16 vCPUs (AMD EPYC).", "r²SCAN single point, 4 runs: from 24 s (12 atoms, 1,428 k-points) to 82 s (48 atoms, 70 k-points, cell with vacuum) on 16 vCPUs (AMD EPYC), summing to 2.8 min.", "r²SCAN single point (12 atoms, 1,400 k-points): 58 s on 4 vCPUs (AMD EPYC 9R45).", "r²SCAN relaxation in a fixed cell, 3 runs (cell with vacuum): from 94 s (36 atoms, 40 k-points, 8 steps) to 5.3 min (96 atoms, 20 k-points, 12 steps) on 16 vCPUs (Intel Xeon), summing to 9.8 min.", "r²SCAN single point, 5 runs: from 55 s (24 atoms, 840 k-points) to 1.9 min (72 atoms, 42 k-points, cell with vacuum) on 16 vCPUs (Intel Xeon), summing to 6.8 min.", "Together these used 10 vCPU-hours and 9 s of an H100.", "These runs were for 5 cuts of its faces together."]}}